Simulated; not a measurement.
{"formula": "MgIn", "space_group": "C2/m", "property": "Bader charges", "method": {"name": "r²SCAN, with Bader's analysis of the density", "program": "our DFT code", "known_error": "In our tests on over 100 crystals, our DFT code's and VASP's mean charges of an element differed by 0.01 e in the median, and by about 0.3 e at most, in perchlorates, where our DFT code's match a calculation with all the electrons."}, "notes": ["A Bader charge is not an oxidation state: in a salt it's usually smaller, and in an alloy it also counts how the atoms share the space.", "Our own script averages the atoms' charges, and gives any maximum of the density on a bond between two like atoms of a non-metal or metalloid to those atoms.", "Electrons between the atoms, as in an electride, count as an atom's unless the density has a maximum there."], "caution": "The crystal's structure or ground state is in some doubt; see the notes after the results.", "values": {"mean_charges_e": {"Mg": 1.41, "In": -1.41}, "mean_basin_volumes_Å3": {"Mg": 8.5, "In": 37.9}}, "structure": {"cell": {"a": 11.5, "b": 3.32, "c": 5.223, "beta": 111.44}, "sites": [["Mg", "4i", 0.1245, 0, 0.2921], ["In", "4i", 0.3768, 0, 0.21]], "relaxed_in": "r²SCAN", "starting_structure": "a calculated one from the Alexandria database"}, "ground_state": {"method": "r²SCAN", "program": "our DFT code", "energy_above_hull_meV_per_atom": 31, "magnetic_order": "none"}, "notes_on_the_results": {"notes": ["The remaining notes are on the crystal's structure and ground state.", "The crystal lies 31 meV per atom above another structure of this formula, a measured one (COD 1538230) in space group P4/mmm."]}, "run_times": {"this_property": ["Our DFT code, r²SCAN single point with Bader charges (4 atoms, 2,640 k-points): 5 s on 16 vCPUs (AMD EPYC)."]}}